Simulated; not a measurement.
{"material": "amorphous Hf₄₃Y₃₆Al₂₁ oxynitride with 43% N", "family": "amorphous high-κ oxides", "design": {"base": "Hf", "second": "Y", "second_percent": 36, "third": "Al", "third_percent": 21, "fourth": null, "fourth_percent": 0, "nitrogen": 43}, "nominal_atomic_percent": {"Al": 8.71, "Hf": 17.83, "N": 25.17, "O": 33.36, "Y": 14.93}, "method": "One cell of this glass, which learned potentials quenched from the melt and DFT then relaxed. One cell's values scatter about the glass's. Springs kept the hot anions from pairing. So fast a quench leaves more disorder than a real glass has, and the composition may really crystallise or unmix. VASP then calculated the cells in r²SCAN+rVV10 at one k-point, without spin. A cell counts as relaxed if no force is over 0.15 eV/Å. A learned potential proposes how the ions follow a strain or a field, and directions in which it slides are pinned. That can leave one cell's modulus a fifth too high. The moduli are Voigt's averages, an upper bound. Neighbours are counted within 1.32 times the cation's usual distance to its three nearest anions, and their means are over the cations. The mean bond length averages each kind of bond's median. The formation energy is from the elements' crystals and molecules, whose runs had their own cutoff and k-meshes, with no correction. The electrons' responses are plain r²SCAN's. The spectrum is of independent electrons on a finer mesh, with the empty bands raised by HSE06's shift. Tauc's line is fitted where α is 30,000 to 200,000 per cm, and no gap is given where it ends well below the cells' lowest transitions. The index is at 633 nm, from ε∞ in a finite field, with that spectrum's dispersion.", "check_against_measurements": {"summary": "Against measurements on dense films and bulk glasses of oxides and oxynitrides, this method's mean error, and its root-mean-square error in a change, were: density 1% low and 5% (45 cases); Young's modulus 18% low and 21% (29 cases); index 1% high and 3% (34 cases); dielectric constant κ 3% low and 37% (76 cases); Tauc gap 13% low and 23% (31 cases, and 1 with no value). Over amorphous materials of all sorts, they were 1% high and 2% for 50 bond lengths, and 1% high and 13% for 53 coordination numbers. No formation energy or thermal conductivity was compared.", "properties": {"density": {"bar": "met", "least_change_taken_as_resolved": "12%"}, "Young's modulus": {"bar": "missed, with an error in a change of 21% (23% among films), against a bar of 11% and 64% for predicting no change", "least_change_taken_as_resolved": "26%"}, "refractive index": {"bar": "missed, with an error in a change of 4.1% among films, against a bar of 3.5% and 19% for predicting no change", "least_change_taken_as_resolved": "7%"}, "dielectric constant κ": {"bar": "missed, with an error in a change of 37% (45% among films), against a bar of 15% and 90% for predicting no change", "least_change_taken_as_resolved": "57%"}, "Tauc gap": {"bar": "missed, with an error in a change of 23%, against a bar of 9% and 39% for predicting no change", "least_change_taken_as_resolved": "26%"}, "mean bond length": {"bar": "missed, with an error in a change of 2.7% among films, against a bar of 2% and 22% for predicting no change", "least_change_taken_as_resolved": "4%"}, "mean coordination number": {"bar": "missed, with an error in a change of 13% (15% among films), against a bar of 10% and 69% for predicting no change", "least_change_taken_as_resolved": "17%"}}}, "atoms_in_the_cell": {"Al": 9, "Hf": 18, "N": 25, "O": 33, "Y": 14}, "density_g_per_cm3": 7.097, "youngs_modulus_gpa": 159.73, "mean_coordination": 5.61, "mean_bond_length_angstrom": 2.177, "formation_energy_ev_per_atom": -2.747, "static_dielectric_constant": 21.656, "refractive_index": 2.287, "tauc_gap_ev": 3.47, "bulk_modulus_gpa": 133.276, "shear_modulus_gpa": 61.423, "electronic_dielectric_constant": 4.952, "hse06_gap_between_levels_at_gamma_ev": 3.563, "failures": [], "structure_from_the_learned_potential": {"cubic_cell_side_angstrom": 10.928, "positions_angstrom": {"Al": [[8.272, 0.808, 8.301], [7.156, 10.512, 6.028], [6.88, 0.303, 3.239], [3.9, 6.457, 1.169], [0.824, 6.413, 5.064], [4.253, 10.453, 4.293], [4.75, 0.485, 1.176], [7.273, 8.354, 7.534], [4.941, 6.588, 9.124]], "Hf": [[1.215, 9.384, 4.61], [6.283, 5.331, 6.745], [1.661, 2.963, 4.44], [10.832, 5.706, 2.325], [3.399, 8.047, 6.823], [5.433, 0.135, 8.746], [9.526, 6.002, 7.725], [9.4, 8.555, 10.28], [8.678, 2.942, 6.226], [10.242, 0.95, 2.285], [0.176, 0.216, 10.057], [2.297, 0.554, 2.552], [8.114, 5.361, 4.179], [4.786, 3.234, 1.937], [9.327, 3.343, 10.156], [7.863, 2.933, 2.418], [6.164, 3.355, 9.377], [3.141, 4.721, 7.308]], "N": [[0.931, 2.173, 2.702], [2.605, 0.381, 4.662], [6.906, 1.434, 9.506], [5.915, 0.206, 4.817], [7.231, 9.579, 2.61], [5.852, 7.202, 7.649], [8.851, 7.778, 8.37], [6.877, 10.122, 7.798], [9.095, 4.625, 2.312], [8.348, 5.168, 6.344], [0.576, 8.697, 9.72], [5.05, 10.314, 10.677], [2.648, 6.248, 6.024], [1.114, 7.617, 3.559], [7.652, 4.503, 10.11], [10.096, 7.212, 1.062], [4.118, 10.265, 2.475], [3.745, 3.124, 3.797], [0.583, 10.351, 2.898], [1.787, 9.159, 6.6], [9.287, 10.516, 9.288], [6.194, 1.51, 1.914], [9.257, 2.497, 8.312], [9.083, 1.999, 0.836], [7.52, 3.296, 4.468]], "O": [[0.515, 2.262, 10.197], [4.899, 4.908, 8.482], [10.273, 9.399, 5.259], [8.579, 1.032, 3.37], [10.663, 2.965, 5.772], [5.182, 6.722, 10.866], [1.306, 4.909, 4.031], [3.481, 4.862, 1.685], [3.433, 1.706, 1.2], [6.65, 3.311, 7.259], [7.557, 8.209, 0.063], [0.936, 4.959, 0.744], [7.65, 6.971, 2.995], [2.3, 3.012, 6.546], [6.411, 4.401, 2.057], [9.91, 10.229, 0.845], [7.598, 8.765, 5.685], [3.849, 9.8, 8.117], [1.784, 10.621, 0.382], [0.078, 6.761, 6.723], [4.214, 8.856, 5.14], [3.232, 7.101, 8.791], [4.544, 1.454, 7.47], [0.892, 0.556, 8.156], [4.685, 3.336, 10.739], [4.672, 7.15, 2.593], [6.145, 6.019, 4.842], [9.942, 6.333, 4.263], [2.6, 7.466, 0.529], [10.45, 4.914, 9.148], [2.103, 4.367, 9.037], [8.27, 0.906, 6.428], [4.613, 4.414, 5.969]], "Y": [[10.654, 9.151, 7.44], [0.903, 8.693, 1.444], [3.78, 5.479, 4.089], [0.534, 2.847, 7.956], [1.171, 6.326, 9.953], [2.665, 0.396, 6.916], [7.774, 0.238, 0.302], [5.378, 2.398, 5.514], [7.729, 6.012, 0.924], [2.936, 9.191, 9.99], [9.208, 8.531, 3.474], [6.08, 8.107, 4.176], [2.238, 3.331, 0.158], [5.737, 8.703, 1.176]]}}, "structure_relaxed_by_dft": {"cubic_cell_side_angstrom": 10.928, "positions_angstrom": {"Al": [[8.275, 0.8, 8.29], [7.152, 10.511, 6.03], [6.893, 0.313, 3.245], [3.913, 6.447, 1.17], [0.835, 6.413, 5.058], [4.244, 10.454, 4.297], [4.753, 0.481, 1.188], [7.276, 8.356, 7.541], [4.943, 6.576, 9.125]], "Hf": [[1.214, 9.399, 4.604], [6.287, 5.339, 6.756], [1.655, 2.961, 4.43], [10.825, 5.678, 2.337], [3.389, 8.05, 6.836], [5.439, 0.132, 8.746], [9.527, 5.996, 7.725], [9.398, 8.558, 10.287], [8.677, 2.939, 6.228], [10.222, 0.938, 2.275], [0.196, 0.2, 10.048], [2.291, 0.553, 2.537], [8.101, 5.382, 4.182], [4.781, 3.237, 1.922], [9.322, 3.339, 10.149], [7.854, 2.944, 2.426], [6.153, 3.343, 9.366], [3.144, 4.716, 7.305]], "N": [[0.922, 2.171, 2.682], [2.605, 0.393, 4.662], [6.919, 1.43, 9.501], [5.912, 0.195, 4.814], [7.263, 9.601, 2.59], [5.855, 7.204, 7.664], [8.863, 7.777, 8.363], [6.896, 10.126, 7.804], [9.073, 4.637, 2.321], [8.348, 5.169, 6.346], [0.598, 8.704, 9.733], [5.072, 10.316, 10.684], [2.641, 6.239, 6.011], [1.113, 7.623, 3.567], [7.642, 4.488, 10.111], [10.096, 7.205, 1.067], [4.116, 10.252, 2.48], [3.74, 3.139, 3.788], [0.584, 10.346, 2.885], [1.783, 9.172, 6.604], [9.293, 10.515, 9.289], [6.195, 1.515, 1.918], [9.261, 2.493, 8.3], [9.08, 1.999, 0.843], [7.492, 3.312, 4.479]], "O": [[0.511, 2.245, 10.195], [4.901, 4.904, 8.478], [10.271, 9.403, 5.255], [8.581, 1.062, 3.386], [10.662, 2.972, 5.76], [5.187, 6.718, 10.867], [1.291, 4.907, 4.021], [3.472, 4.857, 1.669], [3.441, 1.703, 1.203], [6.653, 3.318, 7.26], [7.563, 8.21, 0.062], [0.906, 4.939, 0.742], [7.638, 6.993, 2.989], [2.299, 3.015, 6.535], [6.398, 4.418, 2.065], [9.922, 10.235, 0.831], [7.591, 8.765, 5.692], [3.858, 9.791, 8.131], [1.795, 10.628, 0.394], [0.086, 6.733, 6.72], [4.212, 8.862, 5.162], [3.232, 7.091, 8.791], [4.548, 1.47, 7.493], [0.904, 0.565, 8.156], [4.667, 3.333, 10.721], [4.674, 7.142, 2.598], [6.144, 6.051, 4.861], [9.937, 6.327, 4.263], [2.609, 7.449, 0.536], [10.448, 4.91, 9.156], [2.107, 4.358, 9.037], [8.256, 0.913, 6.421], [4.619, 4.42, 5.966]], "Y": [[10.645, 9.147, 7.434], [0.912, 8.673, 1.447], [3.805, 5.482, 4.088], [0.54, 2.842, 7.96], [1.165, 6.318, 9.964], [2.679, 0.4, 6.92], [7.766, 0.232, 0.292], [5.384, 2.41, 5.499], [7.714, 6.017, 0.922], [2.934, 9.179, 10.002], [9.22, 8.526, 3.455], [6.083, 8.136, 4.174], [2.225, 3.327, 0.171], [5.743, 8.701, 1.178]]}}, "run_times": ["melt and quench on the learned potential PET-MAD-S 1.6 (with VASP's single points, to correct its pressure), 6 runs (99 to 101 atoms): 7,226 to 7,658 s each on 4 vCPUs (AMD EPYC).", "r²SCAN+rVV10 relaxation in VASP, 6 runs (99 to 101 atoms): 323 to 824 s each on 16 vCPUs (AMD EPYC, Intel Xeon).", "r²SCAN response to a field in VASP, 4 runs (99 to 101 atoms): 1,576 to 1,921 s each on 16 vCPUs (AMD EPYC).", "r²SCAN+rVV10 force constants in VASP, 4 runs (99 to 101 atoms): 740 to 1,082 s each on 16 vCPUs (AMD EPYC).", "r²SCAN+rVV10 elastic constants in VASP, 6 runs (99 to 101 atoms): 730 to 1,350 s each on 16 vCPUs (AMD EPYC, Intel Xeon).", "HSE06 levels in VASP, 4 runs (99 to 101 atoms): 163 to 319 s each on 16 vCPUs (AMD EPYC, Intel Xeon).", "r²SCAN optical spectrum in VASP, 4 runs (99 to 101 atoms): 925 to 1,255 s each on 16 vCPUs (AMD EPYC, Intel Xeon)."]}